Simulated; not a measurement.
{"formula": "ScZrFe2", "space_group": "P4/mmm", "property": "magnetocrystalline anisotropy and orbital moments", "method": {"name": "r²SCAN with spin–orbit coupling, in the projected form, by second variation, summed by tetrahedra", "program": "dft", "known_error": "On 20 ferromagnetic metals in our tests, given their measured structures and orders, it had the measured easy direction for 16 and the anisotropy constant within a factor of two for 10, but another order can reverse its sign. r²SCAN has no unique form for spins that can tilt. On 60 random magnets with small cells, in the DFT code but with smearing, older PAW data and coarser k-meshes, the spin–orbit part in its multicollinear form, which we trust less, differed from the projected form's by a median of 21%, and had the other sign for 6. In the projected form, second variation came within 10% of self-consistent runs for 56 of the 58 of those that had both."}, "notes": ["The anisotropy field is 2K/M, the magnetic hardness is √(K/μ₀M²), and the bound on the energy product is for a coercivity as large as that field.", "The anisotropy is for 0 K, and includes the dipolar energy. We haven't tested the orbital moments against measurements.", "The remaining notes are on the crystal's structure and ground state.", "r²SCAN puts the magnetic metals Cr, Fe and Co too low in energy beside many of their compounds, so one that has been made can seem unstable, most of all where that element is among its competing phases.", "r²SCAN can give a metal moments that are too large, or that the real one lacks, and can choose the wrong order."], "caution": "The crystal's structure or ground state is in some doubt; see the notes after the results.", "values": {"anisotropy_constant_MJ_per_m3": 0.14, "anisotropy_energy_meV_per_magnetic_atom": 0.031, "easy_axis": "c", "direction_is_clear_of_the_k_point_error": true, "anisotropy_field_T": 0.8, "magnetic_hardness_parameter": 0.95, "bound_on_the_energy_product_kJ_per_m3": 40, "spin_magnetisation_T": 0.45, "orbital_moments_μB": {"spins along c": {"Sc": -0.002, "Zr": -0.023, "Fe": 0.058}, "spins along a": {"Sc": -0.002, "Zr": -0.019, "Fe": 0.063}}}, "structure": {"cell": {"a": 3.287, "c": 6.318}, "sites": [["Sc", "1a", 0, 0, 0], ["Zr", "1b", 0, 0, 0.5], ["Fe", "2h", 0.5, 0.5, 0.2678]], "relaxed_in": "r²SCAN", "starting_structure": "a calculated one from the Alexandria database"}, "ground_state": {"method": "r²SCAN", "program": "dft", "energy_above_hull_meV_per_atom": 203, "magnetic_order": "ferrimagnetic", "kind_of_order_is_decided_in_this_method": false}, "notes_on_the_results": {"notes": ["Spin–orbit coupling is added to the collinear state by second variation. In r²SCAN the spin moments within atomic spheres are Sc −0.51, Zr −0.58, Fe 2.43 μB. The magnetic atoms are taken to be those of Fe.", "The easy axis is c. Spins at right angles to it, along a, cost 0.0307 meV per magnetic atom more, so K = 0.144 MJ/m³, to within about 0.053 from the k-points and how they are summed.", "In meV per magnetic atom, the energy along a less that along c is made of +0.0261 from spin–orbit coupling in second variation with smearing, −0.0028 from removing the smearing and +0.0073 from the dipolar fields between the atoms (without a sample's shape). Half the change in each element's spin–orbit energy is Sc −0.0058, Zr −0.0379, Fe +0.0662. That splits what two elements cause together equally between them, and would add up to the first part if second order were exact.", "Orbital moments are means over a site's atoms, projected on orthogonalised (Löwdin) atomic orbitals, in second variation, and positive where parallel to the atom's spin.", "The dipolar part is summed over the spin density of the run without spin–orbit coupling. It leaves out each atom's field on itself, taking an atom to be all the points that lie nearest to it. With touching spheres as the atoms, it would be +0.0075 meV per magnetic atom, in place of +0.0073.", "In its projected form, r²SCAN sees the spin density only along the direction that is being tested, so a tilt of the spins away from that direction has no exchange field.", "The finest k-mesh has 4,096 points. The directions' energies are summed on it by tetrahedra, which have no smearing but converge more slowly with the k-mesh. The density, the spin and orbital moments and the elements' shares have a Gaussian smearing of 0.1 eV. The PAW data and the cutoff, of 561 eV, are the defaults of the DFT code.", "The remaining notes are on the crystal's structure and ground state.", "The magnetic order is undecided, since the lowest states are too close to rank with confidence."]}, "run_times": {"this_property": ["r²SCAN single point (4 atoms, 512 k-points, spin-polarised): 10 s on 4 vCPUs (Intel Xeon).", "NumPy and SciPy, dipolar sum over the spin density: 1 s on 4 vCPUs (Intel Xeon).", "r²SCAN single point with force-theorem magnetic anisotropy, continued from the converged state (4 atoms, 512 k-points, 4,096-point k-mesh for the non-self-consistent bands, spin-polarised): 82 s on 4 vCPUs (Intel Xeon).", "Together these used 6.2 vCPU-minutes."]}}